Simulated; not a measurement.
{"formula": "BaLaSe2", "space_group": "P6_3/mmc", "property": "orbital make-up of the electronic states", "method": {"name": "r²SCAN+rVV10, with Löwdin's projections of the states", "program": "our DFT code", "known_error": "In our tests on 61 crystals, our DFT code and VASP agreed within 0.05 eV on a centre and 1 point on a share nine times in ten, but another choice of orbitals often changes a share by 10 to 60% of itself, and typically moves a centre by 0.1 eV, or by 0.3 for an early metal's d and 0.7 for a metal's p."}, "notes": ["Our DFT code projects the states on free atoms' orbitals, made orthogonal by Löwdin's method, and our own script averages over energy, so counts and shares are approximate.", "A shell's centre is the mean energy of the middle 80% of its filled states, over all its element's atoms, and its marks are the means around their 10% and 90% points. Its count includes its share of the bonds, so a formally empty shell has one too.", "Energies are from the Fermi level, and states are counted down to −12 eV, or −17 for Ba 5p, La 5d and Se 4p. A shell may have gaps between its marks, so its centre is a mean and needn't be a level. Weight in a distant band can pull a mark far out, and the centre too.", "Densities of states are of both spins, and are converged to about 5%, except beside narrow peaks and in dips. Those at the Fermi level are averaged over about 0.1 eV, so beside a steep edge they take in its tail.", "The rest of the states lies in shells that aren't named, such as most elements' outer s, or in no orbital, as between the atoms. Most metals' empty p shells aren't projected on, so their neighbours' counts and shares take in part of that weight.", "The empty d shell of Ba is projected on for the shares, and not for the counts.", "The d shells of Ba and La are wide enough to take in part of the neighbours' states, so their weight in the filled states and at the Fermi level can be too high.", "The f shell of La is empty in the free atom, so its count is mixed in from other states, and its weight in the filled states and at the Fermi level depends much on the projection.", "These states are calculated without spin–orbit coupling, which would split Ba 5p and Se 4p."], "caution": "The crystal's structure or ground state is in some doubt; see the notes after the results.", "values": {"filled_shells": {"Ba 5p": {"electrons_per_atom": 6.0, "centre_eV": -14.45, "lower_mark_eV": -15.2, "upper_mark_eV": -13.4}, "La 5d": {"electrons_per_atom": 2.1, "centre_eV": null, "lower_mark_eV": null, "upper_mark_eV": -0.2}, "La 4f": {"electrons_per_atom": 0.2, "centre_eV": -2.86, "lower_mark_eV": -4.3, "upper_mark_eV": -0.1}, "Se 4p": {"electrons_per_atom": 4.9, "centre_eV": -4.05, "lower_mark_eV": -4.9, "upper_mark_eV": -3.4}}, "states_at_the_fermi_level_per_eV_per_atom": 0.5, "mean_states_per_eV_per_atom_in_ranges_from_the_fermi_level": {"−1.5 to 0 eV": 0.17, "−0.3 to 0 eV": 0.44, "0 to 0.3 eV": 0.52, "0 to 1.5 eV": 1.83}, "shares_at_the_fermi_level_percent": {"La 5d": 48, "Ba 5d": 31, "La 4f": 8, "Se 4p": 6, "the rest": 7}, "states_at_the_fermi_level_per_eV_per_atom_of_its_element": {"Ba 5d": 0.62, "La 5d": 0.97, "La 4f": 0.16, "Se 4p": 0.059}}, "structure": {"cell": {"a": 4.387, "c": 15.082}, "sites": [["Ba", "2c", "1/3", "2/3", 0.25], ["La", "2a", 0, 0, 0], ["Se", "4f", "1/3", "2/3", 0.6134]], "relaxed_in": "r²SCAN+rVV10", "starting_structure": "a calculated one from the Alexandria database"}, "ground_state": {"method": "r²SCAN+rVV10", "program": "our DFT code", "energy_above_hull_meV_per_atom": 50, "magnetic_order": "none"}, "notes_on_the_results": {"notes": ["Part of La 5d lies far down, among the s bands, which pull its lower mark down to −10.4 eV, and can pull its centre too, which comes out at −3.59 eV, so neither is given as a value.", "Within 1.5 eV of the Fermi level the density of states, per eV and atom and averaged over about 0.1 eV, is highest (6.74) at +1.45 eV. Unaveraged, it is under 0.002, as in a gap or a very light band, from about −2.91 to −0.96 eV.", "The remaining notes are on the crystal's structure and ground state.", "Another structure of this formula, one from Alexandria in space group R-3m, lies 22 meV per atom below the crystal."]}, "run_times": {"this_property": ["Our DFT code, r²SCAN+rVV10 single point with density of states, 2 runs (8 atoms, 243 k-points, 1,445-point k-mesh for the density of states): 21 to 27 s each on 16 vCPUs (Intel Xeon).", "Of these, the runs added for the analysis of the shells (methods run: r²SCAN+rVV10) used 5.6 vCPU-minutes.", "Of these, the runs added for the analysis of the Fermi level (methods run: r²SCAN+rVV10) used 7.2 vCPU-minutes.", "A calculation may also rest on runs that weren't added for it."]}}